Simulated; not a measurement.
{"material": "amorphous Zr₇₃Hf₁₉Si₈ oxide", "nominal_atomic_percent": {"Hf": 6.33, "O": 66.67, "Si": 2.67, "Zr": 24.33}, "how_its_cells_were_made": "The learned potential PET-MAD-S 1.6 cooled 6 melts of about 100 atoms (starting temperature 3400 to 4100 K) at 76 to 260 K/ps, with its pressure corrected to DFT's, to 45% of their starting temperature, and then to 300 K in a few ps. VASP, in r²SCAN+rVV10 without spin, then relaxed each glass's atoms and volume at 0 K. Springs kept the hot anions from pairing. So fast a quench leaves more disorder than a real glass has, and the composition may really crystallise or unmix.", "cell": "Number 4 of 6. One cell's values scatter about the glass's.", "atoms_in_the_cell": {"Hf": 6, "O": 66, "Si": 3, "Zr": 24}, "structure": {"method": "A learned potential's quench, last relaxed in r²SCAN+rVV10 by our DFT code.", "cubic_cell_side_angstrom": 10.635, "positions_angstrom": {"Hf": [[4.81, 8.29, 0.99], [3.88, 0.06, 3.24], [3.05, 8.12, 5.94], [5.04, 2.5, 10.54], [1.92, 5.39, 4.71], [6.93, 0.2, 1.88]], "O": [[6.58, 4.09, 10.35], [8.28, 6.37, 6.69], [5.69, 1.05, 3.45], [9.84, 10.41, 5.38], [8.77, 0.53, 0.57], [10.44, 1.93, 6.14], [5.26, 6.4, 0.21], [1.14, 3.67, 4.04], [3.68, 4.66, 3.95], [9.0, 8.66, 10.42], [6.69, 2.05, 1.1], [2.74, 3.05, 6.37], [3.13, 1.39, 9.76], [9.4, 9.01, 7.77], [8.48, 0.19, 3.17], [7.32, 0.99, 6.16], [9.84, 7.26, 4.87], [2.14, 7.52, 4.25], [6.97, 5.81, 4.12], [4.15, 9.58, 4.89], [1.17, 8.48, 6.61], [8.77, 3.6, 5.74], [7.42, 6.64, 9.31], [9.3, 0.78, 8.67], [4.68, 2.96, 8.53], [1.68, 5.69, 2.68], [5.3, 7.64, 5.92], [8.17, 3.26, 8.11], [0.35, 7.08, 0.82], [7.89, 8.04, 2.75], [5.61, 9.33, 2.62], [7.23, 9.07, 5.05], [3.57, 3.7, 0.51], [10.56, 6.29, 8.71], [7.37, 2.96, 3.78], [2.58, 7.52, 8.74], [2.33, 4.62, 8.82], [7.68, 5.89, 1.06], [5.29, 5.7, 8.04], [2.91, 6.94, 0.8], [1.92, 0.41, 6.15], [1.66, 0.24, 3.28], [3.2, 9.12, 2.02], [3.87, 9.4, 7.47], [10.41, 8.94, 2.48], [0.22, 5.2, 6.17], [6.68, 1.35, 9.24], [4.77, 6.93, 2.64], [10.2, 3.39, 9.46], [3.43, 1.92, 4.01], [1.14, 2.1, 8.18], [5.43, 4.04, 2.31], [6.61, 9.1, 7.93], [3.02, 6.1, 6.28], [1.07, 4.63, 0.51], [10.28, 1.92, 3.36], [4.11, 0.8, 1.21], [4.89, 1.06, 6.75], [9.35, 5.05, 2.94], [1.71, 10.18, 8.6], [0.9, 2.16, 1.12], [1.44, 10.37, 0.62], [3.67, 9.48, 10.12], [6.44, 9.53, 0.27], [5.5, 3.68, 6.05], [9.07, 3.24, 1.17]], "Si": [[2.88, 9.07, 8.71], [6.66, 5.74, 10.38], [2.94, 0.16, 0.24]], "Zr": [[3.75, 5.26, 1.92], [7.48, 4.03, 2.09], [8.0, 9.92, 9.32], [0.22, 3.87, 2.19], [3.84, 4.54, 7.38], [6.14, 7.62, 3.94], [10.23, 7.29, 7.07], [5.15, 3.05, 4.12], [1.58, 3.01, 10.0], [0.07, 10.63, 7.31], [8.74, 1.67, 4.82], [1.64, 7.84, 2.27], [3.01, 1.35, 7.51], [5.79, 9.96, 6.25], [10.58, 0.45, 1.87], [1.46, 1.74, 4.64], [10.18, 3.54, 7.39], [1.5, 6.23, 9.91], [8.78, 5.4, 4.89], [9.11, 9.01, 4.18], [9.07, 7.44, 1.2], [6.46, 2.43, 7.39], [6.6, 7.03, 7.5], [8.49, 2.35, 10.01]]}}, "density": {"method": "The volume that VASP's r²SCAN+rVV10 gave after the learned potential's quench.", "known_error": "It was 4% from the measured density (root mean square) in 45 oxide glasses and dense films.", "g_per_cm3": 6.08}, "thermal_conductivity": {"method": "Calculated by the harmonic theory of Allen and Feldman, in r²SCAN+rVV10 without spin, by our plane-wave PAW DFT code. That relaxed the cell's atoms again at its volume, to 0.003 eV/Å, and found its force constants by perturbation theory, at 500 eV and Γ. They were interpolated to 4×4×4 wavevectors, with the long-ranged forces of the Born charges. A mode's diffusivity sums its couplings to the others by the heat flux, and we gave that sum's delta function a Gaussian's standard deviation of 1.2 meV, which is four spacings of the lower half of the modes. The modes have Bose–Einstein statistics, and the structure is frozen at every temperature. Anharmonicity, the long free paths of sound waves, any electrons' heat and a film's interfaces are left out.", "known_error": "It usually reads low, and it failed its check on films. For about 55 bulk oxide glasses at room temperature, it gave a median 0.8 of the measured value, and 0.65 to 1.1 for eight in ten. About a quarter of those were measured as diffusivities, which we multiplied by our own heat capacities. For 19 oxide and nitride films the median was 0.8 too, but that range was 0.5 to 1.6, and it predicted the changes between one laboratory's films no better than assuming none. In–Zn and In–Ga–Zn oxides read 0.45 to 0.75, and no oxide of Hf or Zr could be checked. Other temperatures are nearly unchecked, and the cold values can be much lower still, as Si₃N₄'s was at 100 K.", "cautions": ["Some of these results are doubtful; see the notes after them."], "at_300_k_w_per_m_k": 1.02, "along_x_y_and_z_at_300_k_w_per_m_k": [1.01, 0.975, 1.07], "by_temperature_w_per_m_k": {"100 K": 0.499, "150 K": 0.703, "200 K": 0.848, "250 K": 0.949, "300 K": 1.02, "400 K": 1.11, "500 K": 1.16, "600 K": 1.18}, "notes_on_the_results": {"cautions": ["In this cell, some interpolated modes away from Γ are imaginary, and are left out."]}}, "dielectric_response": {"method": "Perturbation theory in r²SCAN+rVV10 by our DFT code, on a shifted 2×2×2 mesh, with the ions' part from the harmonic modes at Γ. One soft mode can dominate that part in a cell.", "known_error": "These weren't themselves checked against measurements. In 356 oxide cells both constants were a median 2% above those of a method in VASP, whose static constant erred by about 25% against measured oxides. That one was 1.6 to 1.8 times too high for five of nine films with much La or Zr, and only 0.4 to 0.6 of the four highest measured constants, those of Nb₂O₅, SrTa₂O₆, LaLuO₃ and a bismuth borate.", "electronic_dielectric_constant": 4.55, "static_dielectric_constant": 24.1, "mean_born_charges_e": {"Hf": 5.01, "O": -2.51, "Si": 3.66, "Zr": 5.2}}, "notes_on_the_results": {"remarks": ["1 of the 6 melts showed Bragg peaks at first, and ended amorphous only when cooled again, faster."]}, "run_times": ["r²SCAN+rVV10 relaxation, perturbation theory with a field and Allen–Feldman sums in our DFT code (99 atoms): 567 s on 16 vCPUs (AMD EPYC)."]}